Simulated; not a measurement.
{"formula": "Y2Cu2B2CN", "space_group": "P4mm", "property": "electric field gradients and quadrupole couplings", "method": {"name": "r²SCAN", "program": "dft", "known_error": "In our tests on 74 crystals, 83 quadrupole couplings of various elements lay typically 10% from the measured ones, and within 25% four times in five, though small ones can be far off."}, "notes": ["The gradients are for atoms at rest. Vzz is the tensor's principal value of largest size. A coupling is the size of eQVzz/h, for the isotope's tabulated quadrupole moment Q (Stone, IAEA, INDC(NDS)-0833, 2021). A site's number counts its element's sites in the structure's order."], "structure": {"cell": {"a": 3.531, "c": 7.831}, "sites": [["Y", "1a", 0, 0, 0], ["Y", "1b", 0.5, 0.5, 0.3196], ["Cu", "2c", 0.5, 0, 0.669], ["B", "1a", 0, 0, 0.4932], ["B", "1b", 0.5, 0.5, 0.8399], ["C", "1a", 0, 0, 0.3068], ["N", "1b", 0.5, 0.5, 0.0216]], "relaxed_in": "r²SCAN", "starting_structure": "a calculated one from the Open Quantum Materials Database"}, "values": {"sites": {"Y1": {"Vzz_1e21_V_per_m2": -6.22, "asymmetry": 0.0}, "Y2": {"Vzz_1e21_V_per_m2": 4.41, "asymmetry": 0.0}, "Cu": {"Vzz_1e21_V_per_m2": -1.49, "asymmetry": 0.79, "Vzz_axis": "along c", "isotope": "63Cu", "quadrupole_coupling_size_MHz": 7.91, "highest_NQR_line_MHz": 4.34}, "B1": {"Vzz_1e21_V_per_m2": -2.2, "asymmetry": 0.0, "isotope": "11B", "quadrupole_coupling_size_MHz": 2.16, "highest_NQR_line_MHz": 1.08}, "B2": {"Vzz_1e21_V_per_m2": -1.81, "asymmetry": 0.0, "isotope": "11B", "quadrupole_coupling_size_MHz": 1.78, "highest_NQR_line_MHz": 0.89}, "C": {"Vzz_1e21_V_per_m2": -3.13, "asymmetry": 0.0}, "N": {"Vzz_1e21_V_per_m2": -2.66, "asymmetry": 0.0, "isotope": "14N", "quadrupole_coupling_size_MHz": 1.31, "highest_NQR_line_MHz": 0.984}}}, "ground_state": {"method": "r²SCAN", "program": "dft", "energy_above_hull_meV_per_atom": 65, "magnetic_order": "none"}, "notes_on_the_results": {"notes": ["By Löwdin's projections, Cu's d orbitals hold 9.63 electrons, and dxy + dx²−y² − (dxz + dyz)/2 − dz² is +0.01, with z along the axis of Vzz. These counts move charge from anions to cations, so they compare only between sites with like neighbours, and to about 0.03 electron. A positive imbalance makes Vzz more positive, but uneven p orbitals, which aren't counted, often outweigh it.", "At Y1, Y2, B1, B2, C and N, a coarser mesh of k-points may change the gradient by up to a quarter, or by 0.04 × 10²¹ V/m² where it is small."]}, "run_times": {"this_property": ["r²SCAN single point with electric field gradients (8 atoms, 4,046 k-points): 14 s on 16 vCPUs (AMD EPYC).", "r²SCAN single point with electric field gradients (8 atoms, 1,960 k-points): 24 s on 4 vCPUs (AMD EPYC).", "r²SCAN single point (8 atoms, 968 k-points): 17 s on 4 vCPUs (AMD EPYC).", "Together these used 6.5 vCPU-minutes."]}}